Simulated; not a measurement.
{"formula": "CaLu2", "space_group": "Fd-3m", "property": "orbital make-up of the electronic states", "method": {"name": "r²SCAN, with Löwdin's projections of the states", "program": "our DFT code", "known_error": "In our tests on 61 crystals, our DFT code and VASP agreed within 0.05 eV on a centre and 1 point on a share nine times in ten, but another choice of orbitals often changes a share by 10 to 60% of itself, and typically moves a centre by 0.1 eV, or by 0.3 for an early metal's d and 0.7 for a metal's p."}, "notes": ["Our DFT code projects the states on free atoms' orbitals, made orthogonal by Löwdin's method, and our own script averages over energy, so counts and shares are approximate.", "A shell's centre is the mean energy of the middle 80% of its filled states, over all its element's atoms, and its marks are the means around their 10% and 90% points. Its count includes its share of the bonds, so a formally empty shell has one too.", "Energies are from the Fermi level, and states are counted down to −12 eV, or −17 for Lu 5d. A shell may have gaps between its marks, so its centre is a mean and needn't be a level. Weight in a distant band can pull a mark far out, and the centre too.", "Densities of states are of both spins, and are converged to about 5%, except beside narrow peaks and in dips. Those at the Fermi level are averaged over about 0.1 eV, so beside a steep edge they take in its tail.", "The rest of the states lies in shells that aren't named, such as most elements' outer s, or in no orbital, as between the atoms. Most metals' empty p shells aren't projected on, so their neighbours' counts and shares take in part of that weight.", "The empty d shell of Ca is projected on for the shares, and not for the counts.", "The d shells of Ca and Lu are wide enough to take in part of the neighbours' states, so their weight in the filled states and at the Fermi level can be too high.", "r²SCAN puts Lu's filled 4f levels too high, so their centre is too shallow.", "These states are calculated without spin–orbit coupling, which would split Lu 4f."], "caution": "The crystal's structure or ground state is in some doubt; see the notes after the results.", "values": {"filled_shells": {"Lu 5d": {"electrons_per_atom": 2.2, "centre_eV": -0.95, "lower_mark_eV": -2.3, "upper_mark_eV": -0.1}, "Lu 4f": {"electrons_per_atom": 14.0, "centre_eV": -5.37, "lower_mark_eV": -5.4, "upper_mark_eV": -5.3}}, "states_at_the_fermi_level_per_eV_per_atom": 1.3, "mean_states_per_eV_per_atom_in_ranges_from_the_fermi_level": {"−1.5 to 0 eV": 0.93, "−0.3 to 0 eV": 1.42, "0 to 0.3 eV": 1.23, "0 to 1.5 eV": 1.76}, "shares_at_the_fermi_level_percent": {"Lu 5d": 70, "Ca 3d": 15, "the rest": 15}, "states_at_the_fermi_level_per_eV_per_atom_of_its_element": {"Ca 3d": 0.58, "Lu 5d": 1.36, "Lu 4f": 0.002}}, "structure": {"origin_choice": 2, "cell": {"a": 9.404}, "sites": [["Ca", "8a", 0.125, 0.125, 0.125], ["Lu", "16d", 0.5, 0.5, 0.5]], "relaxed_in": "r²SCAN", "starting_structure": "a calculated one from the Open Quantum Materials Database"}, "ground_state": {"method": "r²SCAN", "program": "our DFT code", "energy_above_hull_meV_per_atom": 238, "magnetic_order": "ferromagnetic"}, "notes_on_the_results": {"notes": ["Within 1.5 eV of the Fermi level the density of states, per eV and atom and averaged over about 0.1 eV, is highest (4.12) at +1.00 eV. It stays above half of that from +0.83 to +1.18 eV. Within 1.5 eV of the Fermi level it is lowest (0.33) at the upper end of that range.", "The remaining notes are on the crystal's structure and ground state.", "DFT often gives a metal weak moments that the real one lacks, so this one's may not be real."]}, "run_times": {"this_property": ["Our DFT code, r²SCAN single point with density of states, 2 runs (6 atoms, 7×7×7 k-mesh, 12×12×12 k-mesh for the density of states, spin-polarised): 15 to 20 s each on 16 vCPUs (AMD EPYC).", "Of these, the runs added for the analysis of the shells (methods run: r²SCAN) used 5.3 vCPU-minutes.", "Of these, the runs added for the analysis of the Fermi level (methods run: r²SCAN) used 4.0 vCPU-minutes.", "A calculation may also rest on runs that weren't added for it."]}}